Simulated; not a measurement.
{"formula": "CaLaRh", "space_group": "P3m1", "property": "plasma frequency and Fermi velocity", "method": {"name": "r²SCAN+rVV10", "program": "The DFT code and BoltzTraP2 26.3.1", "known_error": "In our tests on 28 metals, its plasma frequencies missed the measured ones by 13% in the median and were mostly too high, most of all in the magnets Fe and FeSn, at 1.7 and 2.6 times the measured."}, "notes": ["BoltzTraP2 interpolated the bands from 1887 irreducible k-points. The sums over the Fermi surface are at 300 K, without spin–orbit coupling. The plasma frequency is Drude's, unscreened. All electrons are taken to have one mean free path λ, which isn't calculated. Correlations that make electrons heavier are left out."], "caution": "The crystal's structure or ground state is in some doubt; see the notes after the results.", "values": {"plasma_frequency_eV": 1.76, "rms_fermi_velocity_1e5_m_per_s": 3.59, "resistivity_times_mean_free_path_1e-16_ohm_m2": 61.2, "lowest_plasma_frequency_eV": 1.72, "highest_plasma_frequency_eV": 1.83, "resistivity_times_mean_free_path_along_best_axis_1e-16_ohm_m2": 53.6, "resistivity_times_mean_free_path_along_worst_axis_1e-16_ohm_m2": 65.9}, "structure": {"cell": {"a": 4.069, "c": 6.65}, "sites": [["Ca", "1a", 0, 0, 0], ["La", "1b", "1/3", "2/3", 0.4699], ["Rh", "1c", "2/3", "1/3", 0.2572]], "relaxed_in": "r²SCAN+rVV10", "starting_structure": "a calculated one from the Alexandria database"}, "ground_state": {"method": "r²SCAN+rVV10", "program": "dft", "energy_above_hull_meV_per_atom": 108, "magnetic_order": "none"}, "notes_on_the_results": {"notes": ["The plasma frequency is 1.72 eV in the ab plane and 1.83 along c, with a root mean square of 1.76. On their own k-mesh, these sums have 0.29 states per eV and atom at the Fermi level.", "The resistivity times λ is 65.9 × 10⁻¹⁶ Ω m² in the ab plane and 53.6 along c, with a harmonic mean of 61.2.", "The remaining notes are on the crystal's structure and ground state.", "Another structure of this formula, one built by analogy with a form of LaMgRh, in space group Pnma, lies 31 meV per atom below the crystal."]}, "run_times": {"this_property": ["r²SCAN+rVV10 single point with band energies, 5 runs (3 atoms, 576 k-points): from 13 s (bands at 101 k-points) to 21 s (bands at 320 k-points) on 4 vCPUs (Intel Xeon), summing to 89 s.", "r²SCAN+rVV10 single point with band energies, 2 runs (3 atoms, 576 k-points): 8 s (bands at 664 k-points) and 8 s (bands at 1,887 k-points) on 16 vCPUs.", "BoltzTraP2, band interpolation and Boltzmann transport, 4 runs (3 atoms, 2 bands): from 3 s (101 irreducible k-points) to 17 s (1,887 irreducible k-points) on 4 vCPUs (AMD EPYC), summing to 26 s.", "Together these used 12 vCPU-minutes."]}}